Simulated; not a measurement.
{"formula": "V5GaSi2", "space_group": "I4/mcm", "property": "Bader charges", "method": {"name": "r²SCAN, with Bader's analysis of the density", "program": "our DFT code", "known_error": "In our tests on over 100 crystals, our DFT code's and VASP's mean charges of an element differed by 0.01 e in the median, and by about 0.3 e at most, in perchlorates, where our DFT code's match a calculation with all the electrons."}, "notes": ["Sites are numbered by element in the order of the structure's list, and are given only where an element's atoms differ by 0.05 e or more.", "A Bader charge is not an oxidation state: in a salt it's usually smaller, and in an alloy it also counts how the atoms share the space.", "Our own script averages the atoms' charges, and gives any maximum of the density on a bond between two like atoms of a non-metal or metalloid to those atoms.", "Electrons between the atoms, as in an electride, count as an atom's unless the density has a maximum there."], "structure": {"cell": {"a": 6.225, "c": 10.977}, "sites": [["V", "4c", 0, 0, 0], ["V", "16l", 0.1646, 0.6646, 0.1503], ["Ga", "4a", 0, 0, 0.25], ["Si", "8h", 0.3673, 0.8673, 0]], "relaxed_in": "r²SCAN", "starting_structure": "a calculated one from the Alexandria database"}, "values": {"mean_charges_e": {"V": 0.73, "Ga": -1.13, "Si": -1.25}, "charges_of_unlike_sites_e": {"V1": 0.77, "V2": 0.71}, "mean_basin_volumes_Å3": {"V": 11.4, "Ga": 17.2, "Si": 16.1}}, "ground_state": {"method": "r²SCAN", "program": "our DFT code", "energy_above_hull_meV_per_atom": 37, "magnetic_order": "none"}, "run_times": {"this_property": ["Our DFT code, r²SCAN single point with Bader charges (16 atoms, 432 k-points): 69 s on 4 vCPUs (AMD EPYC)."]}}